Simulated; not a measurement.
{"formula": "C7H3NO6U", "space_group": "P2_1/c", "property": "band gap", "method": {"name": "HSE06, without phonons or spin–orbit coupling, but for the values that name the coupling", "program": "dft", "known_error": ""}, "notes": ["The change that spin–orbit coupling makes to the gap is from HSE06 made self-consistent with it.", "HSE06's band edges weren't searched for again with the coupling, so its gap with that may really be narrower.", "Coordinates of k are in the reciprocal axes of the conventional cell."], "caution": "The crystal's structure or ground state is in some doubt; see the notes after the results.", "values": {"band_gap_eV": 4.19, "gap_type": "indirect, but nearly direct", "valence_top_at": "Γ", "conduction_bottom_at": "zone-boundary point k = (0.5, 0, 0)", "least_direct_gap_eV": 4.22, "least_direct_gap_at": "Γ", "band_gap_with_spin_orbit_eV": 4.02, "gap_type_with_spin_orbit": "direct, or nearly so", "least_direct_gap_with_spin_orbit_eV": 4.02}, "structure": {"cell": {"a": 6.387, "b": 15.485, "c": 10.752, "beta": 119.49}, "sites": [["U", "4e", 0.0907, 0.1641, 0.039], ["C", "4e", 0.0264, 0.537, 0.865], ["C", "4e", 0.0542, 0.6211, 0.9144], ["C", "4e", 0.2021, 0.0076, 0.7296], ["C", "4e", 0.3495, 0.1503, 0.7334], ["C", "4e", 0.3584, 0.5264, 0.6316], ["C", "4e", 0.3963, 0.0642, 0.7792], ["C", "4e", 0.4767, 0.7242, 0.7028], ["O", "4e", 0.0382, 0.125, 0.1761], ["O", "4e", 0.1484, 0.2066, 0.9058], ["O", "4e", 0.1789, 0.5639, 0.6264], ["O", "4e", 0.3033, 0.7184, 0.5776], ["O", "4e", 0.3474, 0.0456, 0.0741], ["O", "4e", 0.4735, 0.2082, 0.2234], ["N", "4e", 0.1299, 0.1765, 0.6336], ["H", "4e", 0.1801, 0.4944, 0.9023], ["H", "4e", 0.2268, 0.6461, 0.9943], ["H", "4e", 0.2332, 0.5588, 0.2656]], "relaxed_in": "r²SCAN+rVV10", "starting_structure": "a measured one from the Crystallography Open Database"}, "ground_state": {"method": "r²SCAN+rVV10", "program": "dft", "energy_above_hull_meV_per_atom": 199, "band_gap_eV": 2.63, "band_gap_with_spin_orbit_eV": 2.36, "magnetic_order": "none"}, "notes_on_the_results": {"notes": ["A uranyl group also absorbs light from about 2.5 eV (Skrodzki et al., 2018, Sci. Rep. 8, 11629), by an excitation within the group, which a band gap leaves out.", "The remaining notes are on the crystal's structure and ground state.", "The ground state's band edges weren't searched for again with spin–orbit coupling, so its gap with that may be too wide."]}, "run_times": {"this_property": ["HSE06 single point with band energies, 2 runs (72 atoms, 6 k-points): 4.2 min (bands at 1 k-point) and 6.3 min (bands at 6 k-points) on 32 vCPUs (Intel Xeon).", "HSE06+SOC single point with band energies (72 atoms, 6 k-points, bands at 1 k-point): 28 min on 32 vCPUs (Intel Xeon).", "Together these used 21 vCPU-hours."]}}